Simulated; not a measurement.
{"formula": "C6H16Cl2N2", "space_group": "P2_1/c", "property": "orbital make-up of the electronic states", "method": {"name": "r²SCAN+rVV10, with Löwdin's projections of the states", "program": "our DFT code", "known_error": "In our tests on 61 crystals, our DFT code and VASP agreed within 0.05 eV on a centre and 1 point on a share nine times in ten, but another choice of orbitals often changes a share by 10 to 60% of itself, and typically moves a centre by 0.1 eV, or by 0.3 for an early metal's d and 0.7 for a metal's p."}, "notes": ["Our DFT code projects the states on free atoms' orbitals, made orthogonal by Löwdin's method, and our own script averages over energy, so counts and shares are approximate.", "A shell's centre is the mean energy of the middle 80% of its filled states, over all its element's atoms, and its marks are the means around their 10% and 90% points. Its count includes its share of the bonds, so a formally empty shell has one too.", "What a shell has below the lowest energy that is counted, as in the 2s bands of N, O and F, is left out, so its count can be short.", "Energies are from the valence-band top, and states are counted down to −12 eV. A shell may have gaps between its marks, so its centre is a mean and needn't be a level. Weight in a distant band can pull a mark far out, and the centre too.", "The shares of the highest filled and the lowest empty state are means over any states that are degenerate with them. Those within 0.3 eV can differ, since a flatter band nearby can outweigh that state.", "The remaining notes are on the crystal's structure and ground state.", "In a crystal of molecules, the gap in r²SCAN+rVV10 was typically 35 to 45% narrower than by G₀W₀ in our tests."], "caution": "Some of these results are doubtful; see the notes after them.", "values": {"filled_shells": {"C 2p": {"electrons_per_atom": 3.0, "centre_eV": -4.06, "lower_mark_eV": -8.3, "upper_mark_eV": -1.7}, "H 1s": {"electrons_per_atom": 0.6, "centre_eV": -4.86, "lower_mark_eV": -8.9, "upper_mark_eV": -1.7}, "N 2p": {"electrons_per_atom": 3.9, "centre_eV": -6.76, "lower_mark_eV": -8.7, "upper_mark_eV": -2.9}, "Cl 3p": {"electrons_per_atom": 5.7, "centre_eV": -0.42, "lower_mark_eV": -1.1, "upper_mark_eV": -0.2}}, "shares_within_0.3_eV_of_the_valence_band_top_percent": {"Cl 3p": 85, "C 2p": 7, "N 2p": 4, "H 1s": 3, "the rest": 1}, "shares_within_0.3_eV_of_the_conduction_band_bottom_percent": {"H 1s": 43, "C 2p": 11, "Cl 3p": 1, "N 2p": 1, "the rest": 44}, "shares_of_the_highest_filled_state_percent": {"Cl 3p": 82, "C 2p": 10, "H 1s": 5, "N 2p": 3, "the rest": 1}, "shares_of_the_lowest_empty_state_percent": {"H 1s": 41, "C 2p": 12, "Cl 3p": 2, "the rest": 44}}, "structure": {"cell": {"a": 5.194, "b": 14.756, "c": 7.364, "beta": 123.01}, "sites": [["C", "4e", 0.1667, 0.0847, 0.0888], ["C", "4e", 0.1821, 0.5824, 0.5362], ["C", "4e", 0.3059, 0.5052, 0.7004], ["H", "4e", 0.2021, 0.2213, 0.1816], ["H", "4e", 0.2069, 0.1493, 0.3573], ["H", "4e", 0.2372, 0.1019, -0.0226], ["H", "4e", 0.2507, 0.5728, 0.4205], ["H", "4e", 0.2448, 0.5179, 0.8192], ["H", "4e", 0.2782, 0.6468, 0.6191], ["H", "4e", 0.5227, 0.1596, 0.3473], ["H", "4e", 0.4436, 0.0031, 0.7121], ["N", "4e", 0.284, 0.1583, 0.2543], ["Cl", "4e", 0.0095, 0.1517, 0.5438]], "relaxed_in": "r²SCAN+rVV10", "starting_structure": "a measured one from the Crystallography Open Database"}, "ground_state": {"method": "r²SCAN+rVV10", "program": "our DFT code", "energy_above_hull_meV_per_atom": 62, "magnetic_order": "none"}, "notes_on_the_results": {"notes": ["The rest of the states lies in shells that aren't named, such as most elements' outer s, or in no orbital, as between the atoms. At the conduction-band bottom it is so large that the named shells are a poor description."]}, "run_times": {"this_property": ["Our DFT code, r²SCAN+rVV10 single point with density of states (52 atoms, 60 k-points, 396-point k-mesh for the density of states): 60 s on 16 vCPUs (AMD EPYC)."]}}